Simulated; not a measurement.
{"material": "amorphous Zn₀.₆Hf₀.₄O₁.₄ on GaN", "family": "amorphous insulators on GaN and silicon carbide", "design": {"channel": "GaN", "host": "Zn", "guest": "Hf", "share": 0.4, "nitrogen": 0}, "what": "one periodic stack of amorphous Zn₀.₆Hf₀.₄O₁.₄ and GaN(0001), with two interfaces", "formula": "Ga120Hf20Zn30H18N120O79", "method": "Quenched from the melt with the learned potential PET-MAD, and partly relaxed in r²SCAN with the channel's inner planes held. The barriers use this stack's line-up, HSE06 edges for the channel, and dielectric-dependent PBE0 edges for the vibrating glass. The channel is two mirrored halves, whose backs are capped with hydrogen and face each other across a gap.", "check_against_measurements": {"summary": "Barriers for holes were compared with 18 photoemission values from three groups, mostly of simple oxides on GaN. A change of insulator within one group's values was 0.63 eV off, against 1.03 eV for predicting no change, but among the metal oxides alone it was hardly better than predicting no change. Barriers for electrons failed the same check (1.6 eV off, no better than no change), and oxynitrides, the interface's own dipole and the other properties are unchecked.", "properties": {"barrier for holes": {"bar": "missed, with an error in a change of 0.63 eV, where 0.5 was allowed and predicting no change gives 1.03", "least_change_taken_as_resolved": "0.65 eV"}}, "failed": {"barrier for electrons": "an error in a change of 1.63 eV, against a bar of 0.50 and 1.60 for predicting no change"}}, "known_limit": "Against 12 measured cases on GaN and SiC, ten of this method's conduction edges were within about 0.8 eV, as often high as low. MgO's was about 3 eV too low, and that of an oxide of Al and Ti 1.5 eV too high. So a change in the barrier for electrons between insulators was no better than predicting none.", "caveats": ["By our own rule, a cell is partly crystallised if its cations' strongest Bragg peak is over half a perfect crystal's. Glassy ones have 0.15 to 0.4 of it, and some lie between.", "The hybrid's gaps of these glasses can miss those of real films by about 2 eV either way. Silica's is 9.9 eV against a measured 8.9 (Afanas'ev and Stesmans, 2000), and MgO's barriers on GaN are 2.3 eV for holes and 0.1 for electrons, against a measured 1.2 and 2.8 (Supardan and colleagues, 2019)."], "against_photoemission": "This very pair wasn't compared. In the check's ZnO on GaN, the barrier for holes is 0.71 eV below one group's measured value. This design may miss by another amount.", "quench_ps": 13.8, "partly_crystallised": false, "strongest_bragg_peak_of_the_cations": 0.434, "barriers_ev": {"electrons": 0.608, "holes": 0.851}, "r2scan_gap_at_one_k_point_ev": 2.186, "largest_force_left_ev_angstrom": 0.153, "structure_from_learned_potential": {"lattice_angstrom": [[9.567, 5.524, 0.0], [-9.567, 5.524, 0.0], [0.0, 0.0, 46.581]], "sites_fractional": [["Ga", 0.9953, 0.4985, 0.603], ["Ga", 0.1617, 0.8326, 0.603], ["Ga", 0.9978, 0.9999, 0.6023], ["Ga", 0.1651, 0.3343, 0.602], ["Ga", 0.3317, 0.6673, 0.6051], ["Ga", 0.3293, 0.1668, 0.6021], ["Ga", 0.4941, 0.4984, 0.6003], ["Ga", 0.6617, 0.8318, 0.6012], ["Ga", 0.4971, 0.9982, 0.6031], ["Ga", 0.6618, 0.3297, 0.6022], ["Ga", 0.8318, 0.6674, 0.6005], ["Ga", 0.8287, 0.1631, 0.6017], ["N", 0.1637, 0.6659, 0.5901], ["N", 0.3301, 0.9988, 0.5896], ["N", 0.1637, 0.1669, 0.5882], ["N", 0.3291, 0.5024, 0.5883], ["N", 0.4946, 0.8314, 0.5887], ["N", 0.4966, 0.3311, 0.5881], ["N", 0.6633, 0.6655, 0.5882], ["N", 0.8308, 0.998, 0.5882], ["N", 0.6628, 0.1643, 0.5885], ["N", 0.8294, 0.4977, 0.5886], ["N", 0.9983, 0.8342, 0.588], ["N", 0.9961, 0.3326, 0.5892], ["Ga", 0.1668, 0.6666, 0.5475], ["Ga", 0.3331, 0.9998, 0.5471], ["Ga", 0.1663, 0.1667, 0.5466], ["Ga", 0.3325, 0.5009, 0.5466], ["Ga", 0.4986, 0.8327, 0.5469], ["Ga", 0.4997, 0.3327, 0.5464], ["Ga", 0.6663, 0.6667, 0.5463], ["Ga", 0.8334, 0.9998, 0.5465], ["Ga", 0.666, 0.1661, 0.5467], ["Ga", 0.833, 0.4993, 0.5466], ["Ga", 0.0004, 0.834, 0.5464], ["Ga", 0.9996, 0.3334, 0.5469], ["N", 0.0, 0.5, 0.5328], ["N", 0.1667, 0.8333, 0.5328], ["N", 0.0, 0.0, 0.5328], ["N", 0.1667, 0.3333, 0.5328], ["N", 0.3333, 0.6667, 0.5328], ["N", 0.3333, 0.1667, 0.5328], ["N", 0.5, 0.5, 0.5328], ["N", 0.6667, 0.8333, 0.5328], ["N", 0.5, 0.0, 0.5328], ["N", 0.6667, 0.3333, 0.5328], ["N", 0.8333, 0.6667, 0.5328], ["N", 0.8333, 0.1667, 0.5328], ["Ga", 0.0, 0.5, 0.4908], ["Ga", 0.1667, 0.8333, 0.4908], ["Ga", 0.0, 0.0, 0.4908], ["Ga", 0.1667, 0.3333, 0.4908], ["Ga", 0.3333, 0.6667, 0.4908], ["Ga", 0.3333, 0.1667, 0.4908], ["Ga", 0.5, 0.5, 0.4908], ["Ga", 0.6667, 0.8333, 0.4908], ["Ga", 0.5, 0.0, 0.4908], ["Ga", 0.6667, 0.3333, 0.4908], ["Ga", 0.8333, 0.6667, 0.4908], ["Ga", 0.8333, 0.1667, 0.4908], ["N", 0.1667, 0.6667, 0.4771], ["N", 0.3333, 1.0, 0.4771], ["N", 0.1667, 0.1667, 0.4771], ["N", 0.3333, 0.5, 0.4771], ["N", 0.5, 0.8333, 0.4771], ["N", 0.5, 0.3333, 0.4771], ["N", 0.6667, 0.6667, 0.4771], ["N", 0.8333, 1.0, 0.4771], ["N", 0.6667, 0.1667, 0.4771], ["N", 0.8333, 0.5, 0.4771], ["N", 0.0, 0.8333, 0.4771], ["N", 1.0, 0.3333, 0.4771], ["Ga", 0.1667, 0.6667, 0.4351], ["Ga", 0.3333, 1.0, 0.4351], ["Ga", 0.1667, 0.1667, 0.4351], ["Ga", 0.3333, 0.5, 0.4351], ["Ga", 0.5, 0.8333, 0.4351], ["Ga", 0.5, 0.3333, 0.4351], ["Ga", 0.6667, 0.6667, 0.4351], ["Ga", 0.8333, 1.0, 0.4351], ["Ga", 0.6667, 0.1667, 0.4351], ["Ga", 0.8333, 0.5, 0.4351], ["Ga", 0.0, 0.8333, 0.4351], ["Ga", 1.0, 0.3333, 0.4351], ["N", 0.0, 0.5, 0.4213], ["N", 0.1667, 0.8333, 0.4213], ["N", 0.0, 0.0, 0.4213], ["N", 0.1667, 0.3333, 0.4213], ["N", 0.3333, 0.6667, 0.4213], ["N", 0.3333, 0.1667, 0.4213], ["N", 0.5, 0.5, 0.4213], ["N", 0.6667, 0.8333, 0.4213], ["N", 0.5, 0.0, 0.4213], ["N", 0.6667, 0.3333, 0.4213], ["N", 0.8333, 0.6667, 0.4213], ["N", 0.8333, 0.1667, 0.4213], ["Ga", 0.0, 0.5, 0.3793], ["Ga", 0.1667, 0.8333, 0.3793], ["Ga", 0.0, 0.0, 0.3793], ["Ga", 0.1667, 0.3333, 0.3793], ["Ga", 0.3333, 0.6667, 0.3793], ["Ga", 0.3333, 0.1667, 0.3793], ["Ga", 0.5, 0.5, 0.3793], ["Ga", 0.6667, 0.8333, 0.3793], ["Ga", 0.5, 0.0, 0.3793], ["Ga", 0.6667, 0.3333, 0.3793], ["Ga", 0.8333, 0.6667, 0.3793], ["Ga", 0.8333, 0.1667, 0.3793], ["N", 0.1667, 0.6667, 0.3656], ["N", 0.3333, 1.0, 0.3656], ["N", 0.1667, 0.1667, 0.3656], ["N", 0.3333, 0.5, 0.3656], ["N", 0.5, 0.8333, 0.3656], ["N", 0.5, 0.3333, 0.3656], ["N", 0.6667, 0.6667, 0.3656], ["N", 0.8333, 1.0, 0.3656], ["N", 0.6667, 0.1667, 0.3656], ["N", 0.8333, 0.5, 0.3656], ["N", 0.0, 0.8333, 0.3656], ["N", 1.0, 0.3333, 0.3656], ["H", 0.3333, 1.0, 0.3437], ["H", 0.1667, 0.1667, 0.3437], ["H", 0.3333, 0.5, 0.3437], ["H", 0.5, 0.8333, 0.3437], ["H", 0.6667, 0.6667, 0.3437], ["H", 0.6667, 0.1667, 0.3437], ["H", 0.8333, 0.5, 0.3437], ["H", 0.0, 0.8333, 0.3437], ["H", 1.0, 0.3333, 0.3437], ["Ga", 0.0065, 0.503, 1.0], ["Ga", 0.1702, 0.8372, 0.9994], ["Ga", 0.9993, 0.9998, 0.0003], ["Ga", 0.169, 0.3318, 0.0014], ["Ga", 0.3345, 0.6712, 0.0009], ["Ga", 0.3344, 0.1682, 0.0016], ["Ga", 0.5011, 0.5019, 0.0031], ["Ga", 0.6668, 0.8326, 0.9984], ["Ga", 0.505, 0.0032, 0.9995], ["Ga", 0.6688, 0.3354, 0.0019], ["Ga", 0.8358, 0.6669, 0.9994], ["Ga", 0.8413, 0.1749, 0.9991], ["N", 0.1692, 0.6707, 0.0142], ["N", 0.3384, 0.0028, 0.0133], ["N", 0.1664, 0.1647, 0.0146], ["N", 0.3327, 0.5023, 0.0142], ["N", 0.5041, 0.837, 0.0136], ["N", 0.5012, 0.3344, 0.015], ["N", 0.6706, 0.6694, 0.0139], ["N", 0.8319, 0.0021, 0.0123], ["N", 0.6708, 0.1681, 0.0136], ["N", 0.8377, 0.5012, 0.0134], ["N", 0.0022, 0.8347, 0.0136], ["N", 0.0048, 0.3368, 0.0144], ["Ga", 0.1669, 0.6673, 0.0558], ["Ga", 0.334, 0.9998, 0.0555], ["Ga", 0.1663, 0.1661, 0.0562], ["Ga", 0.3327, 0.5004, 0.0561], ["Ga", 0.5012, 0.8341, 0.0555], ["Ga", 0.5001, 0.3332, 0.0565], ["Ga", 0.6682, 0.668, 0.0558], ["Ga", 0.8328, 0.0002, 0.055], ["Ga", 0.6673, 0.1663, 0.0556], ["Ga", 0.8345, 0.5008, 0.0556], ["Ga", 0.0005, 0.8335, 0.0554], ["Ga", 0.0002, 0.3338, 0.0559], ["N", 0.0, 0.5, 0.0695], ["N", 0.1667, 0.8333, 0.0695], ["N", 0.0, 0.0, 0.0695], ["N", 0.1667, 0.3333, 0.0695], ["N", 0.3333, 0.6667, 0.0695], ["N", 0.3333, 0.1667, 0.0695], ["N", 0.5, 0.5, 0.0695], ["N", 0.6667, 0.8333, 0.0695], ["N", 0.5, 0.0, 0.0695], ["N", 0.6667, 0.3333, 0.0695], ["N", 0.8333, 0.6667, 0.0695], ["N", 0.8333, 0.1667, 0.0695], ["Ga", 0.0, 0.5, 0.1115], ["Ga", 0.1667, 0.8333, 0.1115], ["Ga", 0.0, 0.0, 0.1115], ["Ga", 0.1667, 0.3333, 0.1115], ["Ga", 0.3333, 0.6667, 0.1115], ["Ga", 0.3333, 0.1667, 0.1115], ["Ga", 0.5, 0.5, 0.1115], ["Ga", 0.6667, 0.8333, 0.1115], ["Ga", 0.5, 0.0, 0.1115], ["Ga", 0.6667, 0.3333, 0.1115], ["Ga", 0.8333, 0.6667, 0.1115], ["Ga", 0.8333, 0.1667, 0.1115], ["N", 0.1667, 0.6667, 0.1253], ["N", 0.3333, 1.0, 0.1253], ["N", 0.1667, 0.1667, 0.1253], ["N", 0.3333, 0.5, 0.1253], ["N", 0.5, 0.8333, 0.1253], ["N", 0.5, 0.3333, 0.1253], ["N", 0.6667, 0.6667, 0.1253], ["N", 0.8333, 1.0, 0.1253], ["N", 0.6667, 0.1667, 0.1253], ["N", 0.8333, 0.5, 0.1253], ["N", 0.0, 0.8333, 0.1253], ["N", 1.0, 0.3333, 0.1253], ["Ga", 0.1667, 0.6667, 0.1673], ["Ga", 0.3333, 1.0, 0.1673], ["Ga", 0.1667, 0.1667, 0.1673], ["Ga", 0.3333, 0.5, 0.1673], ["Ga", 0.5, 0.8333, 0.1673], ["Ga", 0.5, 0.3333, 0.1673], ["Ga", 0.6667, 0.6667, 0.1673], ["Ga", 0.8333, 1.0, 0.1673], ["Ga", 0.6667, 0.1667, 0.1673], ["Ga", 0.8333, 0.5, 0.1673], ["Ga", 0.0, 0.8333, 0.1673], ["Ga", 1.0, 0.3333, 0.1673], ["N", 0.0, 0.5, 0.181], ["N", 0.1667, 0.8333, 0.181], ["N", 0.0, 0.0, 0.181], ["N", 0.1667, 0.3333, 0.181], ["N", 0.3333, 0.6667, 0.181], ["N", 0.3333, 0.1667, 0.181], ["N", 0.5, 0.5, 0.181], ["N", 0.6667, 0.8333, 0.181], ["N", 0.5, 0.0, 0.181], ["N", 0.6667, 0.3333, 0.181], ["N", 0.8333, 0.6667, 0.181], ["N", 0.8333, 0.1667, 0.181], ["Ga", 0.0, 0.5, 0.223], ["Ga", 0.1667, 0.8333, 0.223], ["Ga", 0.0, 0.0, 0.223], ["Ga", 0.1667, 0.3333, 0.223], ["Ga", 0.3333, 0.6667, 0.223], ["Ga", 0.3333, 0.1667, 0.223], ["Ga", 0.5, 0.5, 0.223], ["Ga", 0.6667, 0.8333, 0.223], ["Ga", 0.5, 0.0, 0.223], ["Ga", 0.6667, 0.3333, 0.223], ["Ga", 0.8333, 0.6667, 0.223], ["Ga", 0.8333, 0.1667, 0.223], ["N", 0.1667, 0.6667, 0.2368], ["N", 0.3333, 1.0, 0.2368], ["N", 0.1667, 0.1667, 0.2368], ["N", 0.3333, 0.5, 0.2368], ["N", 0.5, 0.8333, 0.2368], ["N", 0.5, 0.3333, 0.2368], ["N", 0.6667, 0.6667, 0.2368], ["N", 0.8333, 1.0, 0.2368], ["N", 0.6667, 0.1667, 0.2368], ["N", 0.8333, 0.5, 0.2368], ["N", 0.0, 0.8333, 0.2368], ["N", 1.0, 0.3333, 0.2368], ["H", 0.3333, 1.0, 0.2587], ["H", 0.1667, 0.1667, 0.2587], ["H", 0.3333, 0.5, 0.2587], ["H", 0.5, 0.8333, 0.2587], ["H", 0.6667, 0.6667, 0.2587], ["H", 0.6667, 0.1667, 0.2587], ["H", 0.8333, 0.5, 0.2587], ["H", 0.0, 0.8333, 0.2587], ["H", 1.0, 0.3333, 0.2587], ["O", 0.9887, 0.3021, 0.6889], ["O", 0.5665, 0.286, 0.8239], ["O", 0.658, 0.0757, 0.7428], ["O", 0.5127, 0.5062, 0.9113], ["Hf", 0.2371, 0.9514, 0.7639], ["O", 0.771, 0.7076, 0.738], ["O", 0.1818, 0.8386, 0.9601], ["O", 0.86, 0.428, 0.7997], ["O", 0.1694, 0.1727, 0.6886], ["O", 0.2666, 0.5246, 0.9154], ["O", 0.6525, 0.0614, 0.8043], ["Zn", 0.8305, 0.1754, 0.7138], ["Zn", 0.6996, 0.6084, 0.8898], ["O", 0.9078, 0.3489, 0.8496], ["Hf", 0.3628, 0.3087, 0.7677], ["O", 0.2189, 0.1146, 0.7924], ["Hf", 0.6787, 0.1739, 0.9383], ["Zn", 0.1599, 0.5011, 0.665], ["O", 0.4515, 0.3835, 0.8601], ["Hf", 0.4963, 0.3396, 0.9393], ["O", 0.8143, 0.5246, 0.69], ["Hf", 0.6539, 0.5177, 0.7168], ["O", 0.9359, 0.2015, 0.7899], ["O", 0.12, 0.6401, 0.8548], ["Hf", 0.5109, 0.238, 0.8689], ["O", 0.639, 0.6403, 0.6841], ["O", 0.9187, 0.3795, 0.9075], ["O", 0.1421, 0.8316, 0.6431], ["O", 0.5206, 0.0123, 0.9583], ["O", 0.318, 0.9228, 0.8033], ["O", 0.5018, 0.3463, 0.6902], ["O", 0.4807, 0.4837, 0.6396], ["O", 0.0017, 0.0027, 0.6421], ["O", 0.4001, 0.4292, 0.8016], ["O", 0.9922, 0.0003, 0.9605], ["O", 0.4989, 0.7507, 0.9], ["O", 0.3325, 0.0052, 0.6855], ["Hf", 0.3167, 0.3931, 0.889], ["Zn", 0.1371, 0.7557, 0.818], ["Zn", 0.3417, 0.8497, 0.9411], ["O", 0.0354, 0.4715, 0.7427], ["Zn", 0.8772, 0.7469, 0.79], ["O", 0.3328, 0.0623, 0.8646], ["O", 0.8687, 0.9152, 0.7765], ["Hf", 0.1544, 0.8772, 0.8834], ["O", 0.3035, 0.8338, 0.7434], ["Zn", 0.824, 0.2104, 0.8798], ["O", 0.4984, 0.8377, 0.6932], ["Zn", 0.6019, 0.6619, 0.7699], ["Zn", 0.3417, 0.5498, 0.8188], ["O", 0.1892, 0.5364, 0.7973], ["O", 0.2723, 0.4937, 0.859], ["O", 0.085, 0.8671, 0.844], ["O", 0.4888, 0.4943, 0.9634], ["Zn", 0.5781, 0.1933, 0.7356], ["Zn", 0.5717, 0.4666, 0.8228], ["Hf", 0.9329, 0.5187, 0.8777], ["Hf", 0.9837, 0.6601, 0.6693], ["Hf", 0.0723, 0.39, 0.9349], ["Hf", 0.3392, 0.3416, 0.6679], ["Zn", 0.8488, 0.8271, 0.9422], ["O", 0.7327, 0.0749, 0.9083], ["O", 0.6556, 0.8354, 0.6408], ["O", 0.6502, 0.1728, 0.8606], ["Hf", 0.9057, 0.9043, 0.7253], ["O", 0.0415, 0.5203, 0.9604], ["O", 0.3176, 0.1677, 0.6422], ["O", 0.1514, 0.3055, 0.9619], ["Hf", 0.6571, 0.9853, 0.6676], ["O", 0.7782, 0.7893, 0.9033], ["O", 0.5003, 0.4832, 0.7462], ["O", 0.3293, 0.6689, 0.6452], ["O", 0.8484, 0.6687, 0.96], ["Hf", 0.1651, 0.0035, 0.6695], ["Zn", 0.0844, 0.378, 0.7719], ["Zn", 0.503, 0.1667, 0.6677], ["O", 0.3305, 0.1864, 0.9617], ["O", 0.1114, 0.2553, 0.9068], ["Zn", 0.2503, 0.0396, 0.8267], ["O", 0.8204, 0.1514, 0.6417], ["Zn", 0.3295, 0.8317, 0.6702], ["O", 0.302, 0.4768, 0.6906], ["O", 0.7454, 0.4903, 0.8703], ["O", 0.5044, 0.9956, 0.6429], ["O", 0.8339, 0.6682, 0.6403], ["Zn", 0.4778, 0.6599, 0.6719], ["O", 0.5682, 0.8221, 0.77], ["O", 0.8551, 0.224, 0.96], ["O", 0.0987, 0.9767, 0.9092], ["O", 0.4051, 0.1532, 0.7534], ["O", 0.0958, 0.9721, 0.7404], ["O", 0.6569, 0.8014, 0.9583], ["Zn", 0.8699, 0.451, 0.7592], ["Zn", 0.9979, 0.1685, 0.6598], ["Zn", 0.4724, 0.885, 0.8056], ["O", 0.1496, 0.6651, 0.6895], ["Zn", 0.1405, 0.3198, 0.7137], ["O", 0.0557, 0.7727, 0.7825], ["Hf", 0.7655, 0.0271, 0.7732], ["O", 0.6773, 0.1661, 0.6885], ["O", 0.3396, 0.2396, 0.9096], ["Zn", 0.1646, 0.6532, 0.7311], ["Zn", 0.4945, 0.872, 0.7347], ["O", 0.9875, 0.8374, 0.6893], ["O", 0.2984, 0.8275, 0.8994], ["Zn", 0.8216, 0.3227, 0.6625], ["O", 0.6441, 0.3188, 0.9624], ["Hf", 0.3279, 0.6904, 0.8738], ["Hf", 0.1535, 0.1354, 0.9349], ["Zn", 0.0152, 0.6761, 0.9449], ["Zn", 0.6574, 0.4985, 0.6562], ["O", 0.1691, 0.3366, 0.6416], ["Hf", 0.4836, 0.6502, 0.9381], ["O", 0.9848, 0.4982, 0.6438], ["O", 0.0044, 0.6853, 0.903], ["Zn", 0.0352, 0.4668, 0.8207], ["O", 0.6934, 0.6352, 0.803], ["O", 0.4219, 0.7524, 0.8366], ["O", 0.903, 0.0831, 0.7377], ["O", 0.6988, 0.3896, 0.7412], ["O", 0.657, 0.3264, 0.6422], ["O", 0.8102, 0.9598, 0.6897], ["Hf", 0.7249, 0.2512, 0.8211], ["O", 0.5865, 0.2564, 0.911], ["Zn", 0.6922, 0.8961, 0.9007], ["Zn", 0.8026, 0.8114, 0.6621], ["Zn", 0.0484, 0.1018, 0.7766], ["O", 0.188, 0.2943, 0.7523], ["O", 0.3604, 0.6955, 0.9614]]}, "structure_after_r2scan": {"lattice_angstrom": [[9.567, 5.524, 0.0], [-9.567, 5.524, 0.0], [0.0, 0.0, 46.581]], "sites_fractional": [["Ga", 0.9994, 0.4987, 0.6031], ["Ga", 0.1658, 0.8332, 0.6024], ["Ga", 0.0019, 0.0006, 0.602], ["Ga", 0.1683, 0.3342, 0.6025], ["Ga", 0.3369, 0.6684, 0.6047], ["Ga", 0.3334, 0.168, 0.6015], ["Ga", 0.4987, 0.4992, 0.6005], ["Ga", 0.6657, 0.8327, 0.601], ["Ga", 0.5018, 0.9987, 0.603], ["Ga", 0.6657, 0.3301, 0.6029], ["Ga", 0.8363, 0.6679, 0.6003], ["Ga", 0.8336, 0.1641, 0.6016], ["N", 0.1677, 0.666, 0.59], ["N", 0.3346, 0.9999, 0.5894], ["N", 0.1671, 0.168, 0.588], ["N", 0.3328, 0.5021, 0.5885], ["N", 0.4987, 0.8321, 0.5884], ["N", 0.5013, 0.3323, 0.5882], ["N", 0.6674, 0.6662, 0.5881], ["N", 0.8346, 0.9987, 0.588], ["N", 0.667, 0.1655, 0.5886], ["N", 0.8333, 0.4977, 0.5887], ["N", 0.0021, 0.8349, 0.5877], ["N", 0.0004, 0.3336, 0.5891], ["Ga", 0.1672, 0.6665, 0.5475], ["Ga", 0.3338, 0.9999, 0.5471], ["Ga", 0.1666, 0.1671, 0.5465], ["Ga", 0.3328, 0.5007, 0.5468], ["Ga", 0.4991, 0.8329, 0.5468], ["Ga", 0.5005, 0.333, 0.5465], ["Ga", 0.6668, 0.6668, 0.5463], ["Ga", 0.8338, 0.9999, 0.5464], ["Ga", 0.6664, 0.1664, 0.5468], ["Ga", 0.8333, 0.4991, 0.5468], ["Ga", 0.0007, 0.8341, 0.5463], ["Ga", 0.0003, 0.3336, 0.547], ["N", 0.0, 0.5, 0.5328], ["N", 0.1667, 0.8333, 0.5328], ["N", 0.0, 0.0, 0.5328], ["N", 0.1667, 0.3333, 0.5328], ["N", 0.3333, 0.6667, 0.5328], ["N", 0.3333, 0.1667, 0.5328], ["N", 0.5, 0.5, 0.5328], ["N", 0.6667, 0.8333, 0.5328], ["N", 0.5, 0.0, 0.5328], ["N", 0.6667, 0.3333, 0.5328], ["N", 0.8333, 0.6667, 0.5328], ["N", 0.8333, 0.1667, 0.5328], ["Ga", 0.0, 0.5, 0.4908], ["Ga", 0.1667, 0.8333, 0.4908], ["Ga", 0.0, 0.0, 0.4908], ["Ga", 0.1667, 0.3333, 0.4908], ["Ga", 0.3333, 0.6667, 0.4908], ["Ga", 0.3333, 0.1667, 0.4908], ["Ga", 0.5, 0.5, 0.4908], ["Ga", 0.6667, 0.8333, 0.4908], ["Ga", 0.5, 0.0, 0.4908], ["Ga", 0.6667, 0.3333, 0.4908], ["Ga", 0.8333, 0.6667, 0.4908], ["Ga", 0.8333, 0.1667, 0.4908], ["N", 0.1667, 0.6667, 0.4771], ["N", 0.3333, 1.0, 0.4771], ["N", 0.1667, 0.1667, 0.4771], ["N", 0.3333, 0.5, 0.4771], ["N", 0.5, 0.8333, 0.4771], ["N", 0.5, 0.3333, 0.4771], ["N", 0.6667, 0.6667, 0.4771], ["N", 0.8333, 1.0, 0.4771], ["N", 0.6667, 0.1667, 0.4771], ["N", 0.8333, 0.5, 0.4771], ["N", 0.0, 0.8333, 0.4771], ["N", 1.0, 0.3333, 0.4771], ["Ga", 0.1667, 0.6667, 0.4351], ["Ga", 0.3333, 1.0, 0.4351], ["Ga", 0.1667, 0.1667, 0.4351], ["Ga", 0.3333, 0.5, 0.4351], ["Ga", 0.5, 0.8333, 0.4351], ["Ga", 0.5, 0.3333, 0.4351], ["Ga", 0.6667, 0.6667, 0.4351], ["Ga", 0.8333, 1.0, 0.4351], ["Ga", 0.6667, 0.1667, 0.4351], ["Ga", 0.8333, 0.5, 0.4351], ["Ga", 0.0, 0.8333, 0.4351], ["Ga", 1.0, 0.3333, 0.4351], ["N", 0.0, 0.5, 0.4213], ["N", 0.1667, 0.8333, 0.4213], ["N", 0.0, 0.0, 0.4213], ["N", 0.1667, 0.3333, 0.4213], ["N", 0.3333, 0.6667, 0.4213], ["N", 0.3333, 0.1667, 0.4213], ["N", 0.5, 0.5, 0.4213], ["N", 0.6667, 0.8333, 0.4213], ["N", 0.5, 0.0, 0.4213], ["N", 0.6667, 0.3333, 0.4213], ["N", 0.8333, 0.6667, 0.4213], ["N", 0.8333, 0.1667, 0.4213], ["Ga", 0.0, 0.5, 0.3793], ["Ga", 0.1667, 0.8333, 0.3793], ["Ga", 0.0, 0.0, 0.3793], ["Ga", 0.1667, 0.3333, 0.3793], ["Ga", 0.3333, 0.6667, 0.3793], ["Ga", 0.3333, 0.1667, 0.3793], ["Ga", 0.5, 0.5, 0.3793], ["Ga", 0.6667, 0.8333, 0.3793], ["Ga", 0.5, 0.0, 0.3793], ["Ga", 0.6667, 0.3333, 0.3793], ["Ga", 0.8333, 0.6667, 0.3793], ["Ga", 0.8333, 0.1667, 0.3793], ["N", 0.1667, 0.6667, 0.3656], ["N", 0.3333, 1.0, 0.3656], ["N", 0.1667, 0.1667, 0.3656], ["N", 0.3333, 0.5, 0.3656], ["N", 0.5, 0.8333, 0.3656], ["N", 0.5, 0.3333, 0.3656], ["N", 0.6667, 0.6667, 0.3656], ["N", 0.8333, 1.0, 0.3656], ["N", 0.6667, 0.1667, 0.3656], ["N", 0.8333, 0.5, 0.3656], ["N", 0.0, 0.8333, 0.3656], ["N", 1.0, 0.3333, 0.3656], ["H", 0.3333, 1.0, 0.3437], ["H", 0.1667, 0.1667, 0.3437], ["H", 0.3333, 0.5, 0.3437], ["H", 0.5, 0.8333, 0.3437], ["H", 0.6667, 0.6667, 0.3437], ["H", 0.6667, 0.1667, 0.3437], ["H", 0.8333, 0.5, 0.3437], ["H", 0.0, 0.8333, 0.3437], ["H", 1.0, 0.3333, 0.3437], ["Ga", 0.0046, 0.5023, 0.9999], ["Ga", 0.1665, 0.8354, 0.9994], ["Ga", 0.9968, 0.9985, 0.9998], ["Ga", 0.1655, 0.3296, 0.0008], ["Ga", 0.3322, 0.6708, 0.0008], ["Ga", 0.3311, 0.1666, 0.001], ["Ga", 0.4984, 0.5011, 0.0028], ["Ga", 0.6639, 0.8313, 0.9981], ["Ga", 0.5016, 0.0015, 0.9995], ["Ga", 0.6661, 0.3351, 0.0016], ["Ga", 0.8334, 0.6658, 0.9994], ["Ga", 0.8379, 0.174, 0.9987], ["N", 0.1671, 0.6698, 0.0143], ["N", 0.3354, 0.0018, 0.0132], ["N", 0.1641, 0.1633, 0.0144], ["N", 0.3296, 0.5011, 0.014], ["N", 0.5022, 0.8364, 0.0136], ["N", 0.4981, 0.3332, 0.0148], ["N", 0.6679, 0.6684, 0.0139], ["N", 0.8298, 0.0015, 0.012], ["N", 0.668, 0.1676, 0.0134], ["N", 0.8356, 0.5, 0.0134], ["N", 0.9995, 0.834, 0.0137], ["N", 0.002, 0.3355, 0.0141], ["Ga", 0.1666, 0.6672, 0.0558], ["Ga", 0.3336, 0.9998, 0.0554], ["Ga", 0.166, 0.1659, 0.056], ["Ga", 0.3321, 0.5001, 0.0559], ["Ga", 0.501, 0.8341, 0.0555], ["Ga", 0.4996, 0.3329, 0.0563], ["Ga", 0.6678, 0.6679, 0.0556], ["Ga", 0.8325, 0.0002, 0.0548], ["Ga", 0.667, 0.1662, 0.0554], ["Ga", 0.8343, 0.5006, 0.0555], ["Ga", 0.0002, 0.8335, 0.0554], ["Ga", 1.0, 0.3337, 0.0557], ["N", 0.0, 0.5, 0.0695], ["N", 0.1667, 0.8333, 0.0695], ["N", 0.0, 0.0, 0.0695], ["N", 0.1667, 0.3333, 0.0695], ["N", 0.3333, 0.6667, 0.0695], ["N", 0.3333, 0.1667, 0.0695], ["N", 0.5, 0.5, 0.0695], ["N", 0.6667, 0.8333, 0.0695], ["N", 0.5, 0.0, 0.0695], ["N", 0.6667, 0.3333, 0.0695], ["N", 0.8333, 0.6667, 0.0695], ["N", 0.8333, 0.1667, 0.0695], ["Ga", 0.0, 0.5, 0.1115], ["Ga", 0.1667, 0.8333, 0.1115], ["Ga", 0.0, 0.0, 0.1115], ["Ga", 0.1667, 0.3333, 0.1115], ["Ga", 0.3333, 0.6667, 0.1115], ["Ga", 0.3333, 0.1667, 0.1115], ["Ga", 0.5, 0.5, 0.1115], ["Ga", 0.6667, 0.8333, 0.1115], ["Ga", 0.5, 0.0, 0.1115], ["Ga", 0.6667, 0.3333, 0.1115], ["Ga", 0.8333, 0.6667, 0.1115], ["Ga", 0.8333, 0.1667, 0.1115], ["N", 0.1667, 0.6667, 0.1253], ["N", 0.3333, 1.0, 0.1253], ["N", 0.1667, 0.1667, 0.1253], ["N", 0.3333, 0.5, 0.1253], ["N", 0.5, 0.8333, 0.1253], ["N", 0.5, 0.3333, 0.1253], ["N", 0.6667, 0.6667, 0.1253], ["N", 0.8333, 1.0, 0.1253], ["N", 0.6667, 0.1667, 0.1253], ["N", 0.8333, 0.5, 0.1253], ["N", 0.0, 0.8333, 0.1253], ["N", 1.0, 0.3333, 0.1253], ["Ga", 0.1667, 0.6667, 0.1673], ["Ga", 0.3333, 1.0, 0.1673], ["Ga", 0.1667, 0.1667, 0.1673], ["Ga", 0.3333, 0.5, 0.1673], ["Ga", 0.5, 0.8333, 0.1673], ["Ga", 0.5, 0.3333, 0.1673], ["Ga", 0.6667, 0.6667, 0.1673], ["Ga", 0.8333, 1.0, 0.1673], ["Ga", 0.6667, 0.1667, 0.1673], ["Ga", 0.8333, 0.5, 0.1673], ["Ga", 0.0, 0.8333, 0.1673], ["Ga", 1.0, 0.3333, 0.1673], ["N", 0.0, 0.5, 0.181], ["N", 0.1667, 0.8333, 0.181], ["N", 0.0, 0.0, 0.181], ["N", 0.1667, 0.3333, 0.181], ["N", 0.3333, 0.6667, 0.181], ["N", 0.3333, 0.1667, 0.181], ["N", 0.5, 0.5, 0.181], ["N", 0.6667, 0.8333, 0.181], ["N", 0.5, 0.0, 0.181], ["N", 0.6667, 0.3333, 0.181], ["N", 0.8333, 0.6667, 0.181], ["N", 0.8333, 0.1667, 0.181], ["Ga", 0.0, 0.5, 0.223], ["Ga", 0.1667, 0.8333, 0.223], ["Ga", 0.0, 0.0, 0.223], ["Ga", 0.1667, 0.3333, 0.223], ["Ga", 0.3333, 0.6667, 0.223], ["Ga", 0.3333, 0.1667, 0.223], ["Ga", 0.5, 0.5, 0.223], ["Ga", 0.6667, 0.8333, 0.223], ["Ga", 0.5, 0.0, 0.223], ["Ga", 0.6667, 0.3333, 0.223], ["Ga", 0.8333, 0.6667, 0.223], ["Ga", 0.8333, 0.1667, 0.223], ["N", 0.1667, 0.6667, 0.2368], ["N", 0.3333, 1.0, 0.2368], ["N", 0.1667, 0.1667, 0.2368], ["N", 0.3333, 0.5, 0.2368], ["N", 0.5, 0.8333, 0.2368], ["N", 0.5, 0.3333, 0.2368], ["N", 0.6667, 0.6667, 0.2368], ["N", 0.8333, 1.0, 0.2368], ["N", 0.6667, 0.1667, 0.2368], ["N", 0.8333, 0.5, 0.2368], ["N", 0.0, 0.8333, 0.2368], ["N", 1.0, 0.3333, 0.2368], ["H", 0.3333, 1.0, 0.2587], ["H", 0.1667, 0.1667, 0.2587], ["H", 0.3333, 0.5, 0.2587], ["H", 0.5, 0.8333, 0.2587], ["H", 0.6667, 0.6667, 0.2587], ["H", 0.6667, 0.1667, 0.2587], ["H", 0.8333, 0.5, 0.2587], ["H", 0.0, 0.8333, 0.2587], ["H", 1.0, 0.3333, 0.2587], ["O", 0.9937, 0.2915, 0.6924], ["O", 0.53, 0.2754, 0.8237], ["O", 0.6774, 0.0931, 0.7452], ["O", 0.5032, 0.5011, 0.911], ["Hf", 0.2637, 0.975, 0.7626], ["O", 0.7734, 0.7238, 0.7387], ["O", 0.1718, 0.8341, 0.9602], ["O", 0.8347, 0.3957, 0.7983], ["O", 0.1818, 0.1718, 0.689], ["O", 0.2577, 0.5152, 0.9177], ["O", 0.6494, 0.0647, 0.8059], ["Zn", 0.838, 0.174, 0.7174], ["Zn", 0.6912, 0.6014, 0.8885], ["O", 0.8842, 0.3311, 0.8495], ["Hf", 0.3712, 0.321, 0.7709], ["O", 0.2257, 0.1161, 0.7921], ["Hf", 0.6679, 0.1709, 0.9382], ["Zn", 0.1764, 0.5091, 0.6646], ["O", 0.4364, 0.3797, 0.8609], ["Hf", 0.4879, 0.3358, 0.9389], ["O", 0.8242, 0.5334, 0.6903], ["Hf", 0.6629, 0.5263, 0.7182], ["O", 0.9608, 0.2195, 0.7892], ["O", 0.1164, 0.6532, 0.8568], ["Hf", 0.4728, 0.2188, 0.8702], ["O", 0.6542, 0.6489, 0.684], ["O", 0.9099, 0.3747, 0.9065], ["O", 0.1516, 0.8339, 0.6423], ["O", 0.5122, 0.0111, 0.9585], ["O", 0.2978, 0.9013, 0.8008], ["O", 0.5135, 0.3541, 0.6909], ["O", 0.4907, 0.4862, 0.6398], ["O", 0.0093, 0.0014, 0.6417], ["O", 0.3952, 0.4422, 0.8033], ["O", 0.9861, 0.9927, 0.96], ["O", 0.4879, 0.7467, 0.9001], ["O", 0.3482, 0.0135, 0.6842], ["Hf", 0.3026, 0.3902, 0.8898], ["Zn", 0.1365, 0.6975, 0.811], ["Zn", 0.3313, 0.8477, 0.9407], ["O", 0.0447, 0.5036, 0.744], ["Zn", 0.8964, 0.7721, 0.8073], ["O", 0.3015, 0.0401, 0.8627], ["O", 0.8736, 0.9325, 0.7933], ["Hf", 0.1257, 0.8552, 0.8803], ["O", 0.3235, 0.8532, 0.7419], ["Zn", 0.7957, 0.1997, 0.8798], ["O", 0.5152, 0.8454, 0.6937], ["Zn", 0.6301, 0.6775, 0.7732], ["Zn", 0.3269, 0.5507, 0.8204], ["O", 0.1631, 0.5331, 0.8017], ["O", 0.2608, 0.4958, 0.8607], ["O", 0.0405, 0.85, 0.8415], ["O", 0.4808, 0.4903, 0.9635], ["Zn", 0.622, 0.2308, 0.7463], ["Zn", 0.5643, 0.4728, 0.8269], ["Hf", 0.9254, 0.5114, 0.8755], ["Hf", 0.9937, 0.6616, 0.6692], ["Hf", 0.057, 0.3782, 0.9352], ["Hf", 0.3501, 0.3439, 0.6676], ["Zn", 0.8399, 0.8185, 0.9418], ["O", 0.7158, 0.0663, 0.9087], ["O", 0.6662, 0.838, 0.6405], ["O", 0.6183, 0.1637, 0.8618], ["Hf", 0.9168, 0.9024, 0.7224], ["O", 0.0356, 0.5154, 0.9602], ["O", 0.3212, 0.1731, 0.6412], ["O", 0.1393, 0.2947, 0.9618], ["Hf", 0.6691, 0.9904, 0.6672], ["O", 0.7684, 0.7815, 0.9029], ["O", 0.5129, 0.4873, 0.7486], ["O", 0.3428, 0.673, 0.6448], ["O", 0.8418, 0.6633, 0.9603], ["Hf", 0.1802, 0.0072, 0.6679], ["Zn", 0.1005, 0.4005, 0.7669], ["Zn", 0.5266, 0.1812, 0.6731], ["O", 0.3227, 0.1813, 0.961], ["O", 0.1011, 0.2465, 0.9068], ["Zn", 0.2155, 0.0035, 0.8249], ["O", 0.8333, 0.1556, 0.6413], ["Zn", 0.3465, 0.839, 0.6698], ["O", 0.313, 0.4793, 0.6902], ["O", 0.7398, 0.4885, 0.8672], ["O", 0.5159, 0.9928, 0.6424], ["O", 0.8458, 0.671, 0.64], ["Zn", 0.4917, 0.6658, 0.6721], ["O", 0.5806, 0.8323, 0.7712], ["O", 0.8469, 0.2208, 0.9595], ["O", 0.0883, 0.9656, 0.9077], ["O", 0.4281, 0.171, 0.7558], ["O", 0.0951, 0.9632, 0.7439], ["O", 0.6497, 0.7973, 0.9581], ["Zn", 0.9026, 0.5295, 0.7665], ["Zn", 0.0032, 0.1638, 0.6617], ["Zn", 0.471, 0.8853, 0.8048], ["O", 0.1658, 0.6736, 0.6881], ["Zn", 0.1573, 0.3186, 0.7131], ["O", 0.013, 0.7167, 0.7844], ["Hf", 0.7752, 0.0279, 0.7783], ["O", 0.6942, 0.169, 0.688], ["O", 0.3321, 0.2321, 0.908], ["Zn", 0.1798, 0.6734, 0.7297], ["Zn", 0.5169, 0.8903, 0.735], ["O", 0.0067, 0.8422, 0.6891], ["O", 0.2816, 0.8241, 0.8996], ["Zn", 0.835, 0.324, 0.6629], ["O", 0.6376, 0.3184, 0.9622], ["Hf", 0.3188, 0.6947, 0.8737], ["Hf", 0.1445, 0.1235, 0.9335], ["Zn", 0.0077, 0.6705, 0.9442], ["Zn", 0.6696, 0.503, 0.6573], ["O", 0.1733, 0.3375, 0.6423], ["Hf", 0.4734, 0.6451, 0.9381], ["O", 0.9946, 0.4982, 0.6441], ["O", 0.9815, 0.6707, 0.9027], ["Zn", 0.9921, 0.3752, 0.8152], ["O", 0.6958, 0.6377, 0.8081], ["O", 0.4103, 0.7544, 0.8362], ["O", 0.8982, 0.0572, 0.7418], ["O", 0.73, 0.4254, 0.7437], ["O", 0.6668, 0.3295, 0.643], ["O", 0.8317, 0.9704, 0.6884], ["Hf", 0.6912, 0.2472, 0.8225], ["O", 0.5723, 0.2486, 0.911], ["Zn", 0.684, 0.8896, 0.9013], ["Zn", 0.8161, 0.8175, 0.6604], ["Zn", 0.0512, 0.0969, 0.7785], ["O", 0.2013, 0.3057, 0.7525], ["O", 0.356, 0.6971, 0.9615]]}, "definitions": "The barrier for holes is the channel's valence edge less the insulator's, and that for electrons is the insulator's conduction edge less the channel's. By our own rule, the glass's valence edge passes over one filled level for every 20 anions, which in oxides usually puts it 0.2 to 0.7 eV under the highest, and with nitrogen can put it further. Its conduction edge passes over up to as many empty levels that are spread over fewer than ten atoms.", "run_times": ["r²SCAN and HSE06 on the channel's crystal (4 atoms): 11 s on 16 vCPUs (Intel Xeon).", "melt, quench and vibrations of the glass with PET-MAD, 6 runs (120 atoms): 1,424 to 3,411 s each on 4 vCPUs (AMD EPYC, Intel Xeon).", "r²SCAN relaxation of the glass in the DFT code, 6 runs (120 atoms): 256 to 557 s each on 16 vCPUs (AMD EPYC, Intel Xeon).", "levels of the glass in the DFT code, once with HSE06 and twice with dielectric-dependent PBE0, 6 runs (120 atoms): 662 to 1,218 s each on 16 vCPUs (AMD EPYC, Intel Xeon).", "melt and quench of the insulator on the channel with PET-MAD, 10 runs (297 atoms): 763 to 1,888 s each on 16 vCPUs (AMD EPYC, Intel Xeon).", "r²SCAN relaxation of the stack in the DFT code, 10 runs (387 atoms): 514 to 1,544 s each on 16 vCPUs (AMD EPYC, Intel Xeon)."]}